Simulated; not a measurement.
{"formula": "LaWN3", "space_group": "Amm2", "property": "lattice thermal conductivity", "of": {"temperature_K": 300}, "method": {"name": "harmonic phonons by finite displacements in r²SCAN", "program": "Our DFT code for the forces and phonopy 4.13 for the interpolation, with our own scripts for the force constants and sums", "known_error": "In our tests of r²SCAN, 11 of 136 crystals with a measured structure had an imaginary mode, and in 7 crystals whose lowest mode was at 20i to 73i cm⁻¹, VASP's lay within 9 cm⁻¹ of it."}, "notes": ["The electrons are smeared by 0.15 eV, which weakens any anomaly that comes from the Fermi surface.", "In a metal an imaginary mode can depend on the functional: in our test on a compound without moments, one of about 70i cm⁻¹ in r²SCAN was a real 75 in PBEsol.", "The k-points can move a metal's low modes far: in our tests a denser mesh raised one by half in one metal, and made a large imaginary one real in another.", "Wavevectors q are in the reciprocal axes of the conventional cell.", "The values leave out spin–orbit coupling."], "caution": "Some of these results are doubtful; see the notes after them.", "structure": {"cell": {"a": 3.941, "b": 7.826, "c": 8.579}, "sites": [["La", "2a", 0, 0, 0], ["La", "2a", 0, 0, 0.4813], ["W", "4e", 0.5, 0.2434, 0.7283], ["N", "2b", 0.5, 0, 0.215], ["N", "2b", 0.5, 0, 0.6547], ["N", "4d", 0, 0.2458, 0.685], ["N", "4e", 0.5, 0.2177, 0.9365]], "relaxed_in": "r²SCAN", "starting_structure": "a calculated one from the Materials Project"}, "values": {"conductivity_W_per_m_K": null}, "ground_state": {"method": "r²SCAN", "program": "our DFT code", "energy_above_hull_meV_per_atom": 15, "magnetic_order": "none"}, "notes_on_the_results": {"notes": ["No conductivity was calculated, since the Boltzmann equation needs every phonon to be real.", "The imaginary modes weren't calculated again with more k-points, although too few can make one where the bands are steep.", "There are imaginary modes at 4 of the 6 wavevectors that were calculated. The lowest calculated mode is 129i cm⁻¹ at the zone-boundary point q = (0, 0, 1). It has 44% of its kinetic energy on W, 38% on N and 18% on La, and moves the atoms mostly along a. N moves furthest. So the crystal, as calculated, would distort at 0 K, unless zero-point motion prevents it. Heat can make such a structure stable, which harmonic phonons can't show.", "The remaining notes are on the crystal's structure and ground state.", "The crystal lies 15 meV per atom above another structure of this formula, one from the Materials Project in space group R3c.", "The ground state's bands, in r²SCAN, touch or overlap only slightly, and that functional can close a real gap."]}, "run_times": {"this_property": ["Our DFT code, r²SCAN single point (10 atoms, 432 k-points): 42 s on 4 vCPUs (Intel Xeon).", "Our DFT code, r²SCAN single point, 84 runs: from 9 s (10 atoms, 432 k-points) to 1.9 min (20 atoms, 216 k-points) on 16 vCPUs, summing to 46 min.", "phonopy, phonon spectrum and thermal properties from given force constants (10 atoms): 2 s on 4 vCPUs (Intel Xeon).", "phonopy, phonon density of states from given force constants (10 atoms): 2 s on 4 vCPUs (Intel Xeon).", "Together these used 12 vCPU-hours."]}}